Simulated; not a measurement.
{"series": "Mo(PhMe)2* + O* → Mo(cyclo[C(CH2)CHCHCHCHCH])(PhMe)* + OH* (PhMe is toluene, C7H8) on Mo(110)", "what_changes": "the layer that covers the face", "about": "These values are gathered from the members' own records, and the series may have further members that aren't given here. A pair of members is compared in the methods that have both. The methods disagree on it if two put it in opposite orders, each by more than any stated margin, and it's otherwise too close to tell if one is within that margin. Signs are counted likewise. A percentage is null where the mean size is within the margin. Agreement between methods doesn't show that they're right.", "quantities": [{"quantity": "the top above the reactants, in eV", "methods_and_checks": ["Plane-wave PAW DFT. rev-vdW-DF2 made the structures and vibrations, from starts that learned potentials proposed, and r²SCAN+rVV10, optB88-vdW and RPBE are single points on those structures. optB88-vdW is close kin to rev-vdW-DF2, so their agreement shows little. RPBE has no dispersion, so it binds large fragments too weakly, to the slab and to each other. A star marks what is adsorbed. Energies are electronic, with no zero-point energy unless they say so. PET-MAD ran with D3 dispersion. A covered cell keeps its whole layer, and no barrier to getting through that is counted. Against 15 barriers of small molecules on Ru, Rh, Ir and NiAl, derived from measurements (three are those of functionals that match molecular beams, one of them RPBE), the mean absolute error was 0.41 eV (46% of the mean size) in rev-vdW-DF2, 0.50 (55%) in r²SCAN+rVV10, 0.35 (39%) in optB88-vdW and 0.16 (18%) in RPBE. On average rev-vdW-DF2 put the 7 from the gas 0.56 eV (77%) too low, the 5 splittings on the surface 0.29 eV (31%) too low and the 3 recombinations 0.28 eV (22%) too high. In rev-vdW-DF2, 29 differences between them of over 0.2 eV (0.87 on average) were 58% off, and 86% had the right sign. So rev-vdW-DF2 missed our pass mark (0.2 eV and 25%, with differences under 50% off and 85% right in sign). RPBE met it. Trends between faces are barely tested. No measured case had a halogen, a precursor or a large ligand, or was on Mo or a silicide. That check is of clean faces. Among spectators only two values were checked, water's binding among O on Ru and CO's barrier to burning among O on Rh (with 0.44 of a layer, against the measured 0.5), and the mean absolute error was 0.18 eV (20% of the mean size) in rev-vdW-DF2, 0.33 (37%) in r²SCAN+rVV10, 0.18 (21%) in optB88-vdW and 0.27 (30%) in RPBE. These are too few for a pass."], "members": [{"member": "none", "rev-vdW-DF2": 1.22, "r²SCAN+rVV10": 1.27, "optB88-vdW": 1.31, "RPBE": 1.37}, {"member": "O*, 16 in the cell, or 9.1 a nm²", "note": "Its own record lists doubts.", "rev-vdW-DF2": 1.7, "r²SCAN+rVV10": 1.8, "optB88-vdW": 2.09, "RPBE": 3.03}], "agreement": {"margin": 0.05, "all methods but RPBE": {"on_each_member's_sign": {"agree": 2, "disagree": 0}, "on_each_pair's_order": {"agree": 1, "disagree": 0}}, "all methods": {"on_each_member's_sign": {"agree": 2, "disagree": 0}, "on_each_pair's_order": {"agree": 1, "disagree": 0}}, "r²SCAN+rVV10 against rev-vdW-DF2": {"on_each_member's_sign": {"agree": 2, "disagree": 0}, "on_each_pair's_order": {"agree": 1, "disagree": 0}, "mean_difference": 0.075, "mean_absolute_difference_as_percent_of_the_mean_size": 5.1, "mean_absolute_difference_in_changes_between_members_as_percent_of_their_mean_size": 10.4}, "optB88-vdW against rev-vdW-DF2": {"on_each_member's_sign": {"agree": 2, "disagree": 0}, "on_each_pair's_order": {"agree": 1, "disagree": 0}, "mean_difference": 0.24, "mean_absolute_difference_as_percent_of_the_mean_size": 16.4, "mean_absolute_difference_in_changes_between_members_as_percent_of_their_mean_size": 62.5}, "RPBE against rev-vdW-DF2": {"on_each_member's_sign": {"agree": 2, "disagree": 0}, "on_each_pair's_order": {"agree": 1, "disagree": 0}, "mean_difference": 0.74, "mean_absolute_difference_as_percent_of_the_mean_size": 50.7, "mean_absolute_difference_in_changes_between_members_as_percent_of_their_mean_size": 245.8}}}]}